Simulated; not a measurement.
{"formula": "RbYBe2Br8", "space_group": "R-3", "property": "spin–orbit splittings at the band edges", "method": {"name": "r²SCAN with spin–orbit coupling", "program": "dft", "known_error": "In our tests on 11 semiconductors with no atom heavier than tellurium, r²SCAN's split-off energies were typically 5% under the measured ones (in Carrier and Wei, arXiv:cond-mat/0403409), while its gaps are usually too narrow, and its spin splittings have had only one test against measurement (Sakano et al., arXiv:1205.3005)."}, "notes": ["The bands, and so the gap, were made self-consistent with spin–orbit coupling, with no atom moved.", "The crystal has an inversion, which with time reversal keeps every level twofold, so no band's spins are split.", "Coordinates of k are in the reciprocal axes of the conventional cell.", "The remaining notes are on the crystal's structure and ground state.", "The gap of a halide in r²SCAN+rVV10 is typically 25 to 35% too narrow, by our tests."], "structure": {"cell": {"a": 6.513, "c": 28.314}, "sites": [["Rb", "3a", 0, 0, 0], ["Y", "3b", 0, 0, 0.5], ["Be", "6c", 0, 0, 0.2522], ["Br", "6c", 0, 0, 0.3259], ["Br", "18f", 0.0108, 0.3261, 0.7753]], "relaxed_in": "r²SCAN+rVV10", "starting_structure": "a calculated one from the Alexandria database"}, "values": {"r²SCAN_gap_without_the_coupling_eV": 3.56, "r²SCAN_gap_with_the_coupling_eV": 3.54, "valence_top_at": "near k = (0.33, 0.33, 0)", "conduction_bottom_at": "zone-boundary point k = (0, 0.5, 1)", "valence_spin_splitting_meV": 0, "valence_spin_splitting_coefficient_α_eV_Å": 0, "conduction_spin_splitting_meV": 0, "conduction_spin_splitting_coefficient_α_eV_Å": 0}, "ground_state": {"method": "r²SCAN+rVV10", "program": "dft", "energy_above_hull_meV_per_atom": 33, "magnetic_order": "none"}, "notes_on_the_results": {"notes": ["Without the coupling, neither edge is a threefold level that lies clear of the other bands, so no split-off energy is given."]}, "run_times": {"this_property": ["r²SCAN single point, 2 runs (12 atoms): 9 s (32 k-points) and 15 s (108 k-points) on 4 vCPUs (Intel Xeon).", "r²SCAN single point with band energies, 2 runs (12 atoms, 32 k-points): 10 s (bands at 66 k-points) and 13 s (bands at 51 k-points) on 16 vCPUs (Intel Xeon).", "r²SCAN single point with band energies (12 atoms, 32 k-points, bands at 45 k-points): 20 s on 4 vCPUs (Intel Xeon).", "r²SCAN+SOC single point with band energies (12 atoms, 32 k-points, with a search for the band edges over many further k-points): 10 s on 16 vCPUs (Intel Xeon).", "Together these used 12 vCPU-minutes."]}}